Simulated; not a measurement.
{"material": "amorphous SiO₂/largely crystalline HfO₂ with an oxide layer of 75% Po and 25% Dy", "family": "dipole layers between amorphous silica and largely crystalline hafnia", "design": {"dopant": "Dy", "codopant": "Po", "share": 75}, "added_cations_1e14_per_cm2": {"Dy": 1.81, "Po": 5.44}, "method": "Learned potentials made this structure. NEP89 quenched the two films, and PET-MAD relaxed them, and then, with every mass set to 25 u, melted the middle of the stack at 5000 K, held it at 3200 K for 4.5 ps, cooled it to 1400 K in 9 ps and then to 100 K, and relaxed it. r²SCAN in our DFT code at 500 eV (PAW, Γ point, dipole correction) then relaxed it for up to 12 steps, towards 0.12 eV/Å. Atoms tagged 0 stayed where the potentials put them, and those tagged 2 moved as one body. The undoped stacks' and crystalline oxides' values were calculated beforehand in our DFT code, with the same PAW files. A threshold shift is the vacuum step of a blank, which is the same stack with a layer of HfO₂, less this stack's. The learned potential is poor for open 4f shells, so it melted Y in place of Dy, and only the DFT relaxation tells the two apart. There Dy is trivalent, with its 4f electrons held in the core, so their levels are left out of the gap.", "check_against_measurements": "This method missed its check: for six elements, differences between mean shifts were 0.32 V off, where 0.25 was allowed and predicting no change gives 0.44. That supports a large change's direction, and not its size. The other quantities are unchecked. Measured with Dy alone, in other stacks: about −0.25 V from a 1 nm cap, of which an unknown share reached the interface (Van Elshocht et al., Journal of Vacuum Science and Technology B 27, 209, 2009). No measured shift was compared for Po.", "limits": "There is no silicon channel, gate metal or fixed charge, and the layer was put at the interface by hand. The potentials have no explicit long-range electrostatics. PET-MAD's energies favour large dipoles more than r²SCAN's do, so it probably exaggerates differences between layers. The slab's free faces can set its gap. The melt's height is fixed by an assumed volume for each oxide, which the added thickness mostly repeats.", "note": "This is one small glass. Its step scatters from glass to glass by 0.6 to 1.2 V, depending on the layer, so only the mean of many is a prediction. A state's shares are as our DFT code divides it among the atoms, and another division would give other shares.", "caution": "Some of these results are doubtful; see the notes after them.", "zero_of_the_shifts": "The blank only adds HfO₂ to HfO₂, which should shift nothing, yet its vacuum step lies 0.26 ± 0.05 V from that of the stack with no layer, for an unknown cause. So the zero of these shifts is unsure by about that much, and those from the blank were mostly more negative than the measured ones.", "threshold_shift_of_all_cells_V": {"mean": -0.756, "standard_error": 0.068, "cells": 127, "mean_from_the_stack_with_no_layer": -0.495}, "r2SCAN": {"vacuum_step_hafnia_less_silica_eV": -1.227, "slab_gap_eV": 3.374, "highest_filled_state_shares": {"Si": 0.0, "O": 0.95, "Hf": 0.04, "Dy": 0.0, "Po": 0.01}, "lowest_empty_state_shares": {"Si": 0.02, "O": 0.45, "Hf": 0.02, "Dy": 0.01, "Po": 0.5}, "threshold_shift_V": -0.373, "largest_force_left_eV_per_angstrom": 0.119, "dopants": {"Dy": {"effective_coordination_number": 5.36, "oxygen_bond_angstrom": 2.299, "share_of_its_oxygens_on_Si": 0.42, "share_of_its_oxygens_on_Hf": 0.75}, "Po": {"effective_coordination_number": 3.97, "oxygen_bond_angstrom": 2.099, "share_of_its_oxygens_on_Si": 0.38, "share_of_its_oxygens_on_Hf": 0.58}}, "Si_O_Si_bridges": 38, "oxygens_on_one_Si": 20, "O_O_bonds": 0}, "structure_from_the_learned_potentials": {"cell_angstrom": [10.5, 10.5, 29.0], "elements": "Si Si Si Si O Si O O O O O O O O Si O Si O O O O Si Si O Si O Si Si O Si O Si O O Si O O Si Si O Si O O O Si O Si O O O O O O O O Si O O O Si O O O O O O Si O O O Si O O O O Hf Hf Hf O O Hf O Hf O Hf O O Hf O O Hf Hf O O Hf Hf O O Hf Hf O O O O Hf O O Hf O Hf O O Hf O O O O O O O Hf O O O O Hf Hf O O O O O Hf Hf O O O O O O O O Hf Hf O O Dy O Po Po O O O Po O O O Po O Po Po O O O O Dy O", "tags": "10110101010010101001100110010000001010010001110011011111001011010101111012222222211112211112212111111122111221212121221211121121221112221212222211111111111111111111111", "positions_angstrom": [[5.08, 9.282, 11.67], [0.029, 0.477, 6.0], [2.99, 10.033, 13.889], [2.182, 2.242, 9.735], [0.359, 4.674, 5.361], [10.144, 3.512, 10.594], [9.82, 3.483, 7.383], [9.169, 9.632, 12.151], [0.684, 6.24, 7.57], [6.582, 9.899, 11.535], [0.181, 1.954, 5.348], [3.672, 9.9, 7.652], [0.034, 7.384, 9.794], [10.15, 7.222, 5.372], [4.456, 3.918, 9.287], [7.643, 7.976, 5.45], [10.353, 6.028, 8.954], [6.54, 6.491, 7.248], [8.519, 3.264, 5.08], [4.3, 9.751, 10.334], [1.862, 10.022, 17.643], [5.299, 6.483, 8.26], [2.772, 0.63, 7.05], [9.499, 2.312, 14.69], [8.056, 9.319, 11.047], [7.267, 3.893, 7.302], [9.726, 9.904, 8.521], [7.212, 10.008, 16.997], [4.418, 3.445, 7.751], [9.18, 8.419, 5.876], [9.658, 9.838, 5.2], [4.358, 3.107, 6.181], [4.987, 6.878, 5.169], [2.139, 1.494, 8.279], [4.221, 4.337, 14.211], [1.559, 10.446, 6.208], [4.324, 10.033, 12.93], [0.732, 6.16, 5.94], [6.57, 6.749, 5.659], [5.2, 7.99, 8.817], [3.713, 6.039, 5.832], [9.44, 8.628, 7.495], [3.912, 6.239, 7.436], [5.412, 3.07, 10.307], [3.909, 8.961, 8.964], [2.323, 8.571, 13.978], [8.556, 4.02, 8.257], [9.779, 0.637, 7.444], [5.062, 7.683, 11.951], [3.652, 3.321, 12.995], [2.232, 6.563, 5.439], [0.63, 2.306, 10.14], [5.226, 5.369, 9.428], [1.419, 8.785, 11.53], [8.703, 3.33, 9.748], [1.204, 8.487, 10.004], [7.074, 5.351, 5.009], [8.817, 5.601, 8.58], [10.116, 3.498, 12.2], [9.993, 3.36, 5.771], [0.33, 4.864, 9.974], [3.014, 1.524, 10.918], [3.708, 4.437, 5.484], [0.651, 9.812, 9.236], [3.584, 1.677, 6.092], [5.765, 4.805, 14.009], [7.146, 3.866, 5.677], [2.893, 3.745, 9.672], [2.585, 8.084, 9.25], [8.511, 9.947, 9.608], [2.5, 0.592, 16.528], [5.812, 2.971, 5.447], [0.657, 10.333, 20.316], [0.693, 6.631, 23.938], [7.696, 6.63, 23.931], [4.196, 0.012, 22.46], [5.945, 2.676, 23.561], [7.696, 0.014, 22.462], [5.945, 4.147, 22.168], [9.448, 6.675, 21.975], [9.445, 2.676, 23.568], [3.347, 5.676, 14.093], [1.622, 7.948, 17.73], [7.115, 3.435, 16.218], [1.774, 6.727, 14.732], [5.947, 6.674, 21.975], [9.446, 4.147, 22.177], [0.346, 9.276, 13.15], [6.67, 8.752, 16.098], [4.356, 5.603, 20.288], [9.275, 9.638, 19.504], [7.696, 5.261, 22.458], [7.692, 3.824, 23.988], [0.574, 5.454, 20.427], [0.696, 5.263, 22.464], [6.958, 4.242, 17.979], [0.052, 7.392, 13.775], [4.241, 0.453, 20.262], [10.402, 5.026, 16.693], [2.348, 0.69, 19.583], [3.408, 1.375, 17.634], [7.66, 2.684, 19.152], [2.442, 1.427, 21.978], [2.444, 9.4, 22.177], [9.706, 0.953, 16.181], [10.342, 7.902, 18.978], [2.522, 7.926, 19.47], [0.694, 0.014, 22.464], [5.947, 1.424, 21.978], [6.17, 6.947, 19.864], [2.442, 6.678, 21.98], [10.144, 3.009, 17.214], [4.196, 5.262, 22.459], [1.326, 1.462, 15.864], [4.197, 6.628, 23.934], [6.215, 0.066, 18.126], [9.444, 9.398, 22.172], [4.196, 3.821, 23.986], [6.946, 6.346, 17.962], [5.946, 9.396, 22.171], [6.115, 1.262, 19.67], [7.717, 0.169, 20.359], [7.497, 5.418, 20.328], [0.695, 1.381, 23.939], [0.377, 7.099, 16.33], [9.308, 6.408, 19.856], [2.445, 2.676, 23.564], [8.609, 9.318, 17.574], [7.694, 9.072, 23.988], [0.692, 9.074, 23.989], [1.708, 5.695, 18.049], [10.065, 9.796, 15.062], [2.456, 6.077, 19.903], [2.444, 7.926, 23.565], [4.196, 9.071, 23.988], [0.696, 3.824, 23.991], [7.915, 8.002, 20.025], [7.696, 1.381, 23.938], [4.987, 7.89, 18.485], [4.195, 1.379, 23.933], [2.446, 4.148, 22.175], [9.445, 1.427, 21.981], [5.946, 7.924, 23.561], [9.444, 7.925, 23.561], [7.74, 0.71, 16.072], [6.551, 2.226, 13.332], [0.97, 2.757, 13.818], [9.737, 0.856, 18.374], [4.841, 1.969, 11.94], [6.724, 6.498, 12.157], [1.043, 4.702, 15.05], [5.008, 5.06, 17.358], [8.812, 5.571, 15.734], [5.289, 7.127, 16.667], [1.66, 2.474, 19.341], [1.748, 0.465, 13.375], [7.783, 7.702, 10.872], [3.579, 3.564, 17.565], [7.4, 7.338, 13.762], [7.702, 3.596, 14.288], [9.893, 2.742, 19.238], [3.464, 10.465, 15.387], [9.169, 4.936, 18.455], [5.301, 2.968, 18.626], [3.873, 3.362, 15.507], [8.879, 7.765, 15.363], [2.997, 7.433, 16.334]]}, "structure_after_r2SCAN": {"cell_angstrom": [10.5, 10.5, 29.0], "elements": "Si Si Si Si O Si O O O O O O O O Si O Si O O O O Si Si O Si O Si Si O Si O Si O O Si O O Si Si O Si O O O Si O Si O O O O O O O O Si O O O Si O O O O O O Si O O O Si O O O O Hf Hf Hf O O Hf O Hf O Hf O O Hf O O Hf Hf O O Hf Hf O O Hf Hf O O O O Hf O O Hf O Hf O O Hf O O O O O O O Hf O O O O Hf Hf O O O O O Hf Hf O O O O O O O O Hf Hf O O Dy O Po Po O O O Po O O O Po O Po Po O O O O Dy O", "tags": "10110101010010101001100110010000001010010001110011011111001011010101111012222222211112211112212111111122111221212121221211121121221112221212222211111111111111111111111", "positions_angstrom": [[5.021, 9.228, 11.646], [0.029, 0.477, 6.0], [2.896, 9.944, 13.829], [2.164, 2.235, 9.73], [0.359, 4.674, 5.361], [10.121, 3.506, 10.566], [9.82, 3.483, 7.383], [9.104, 9.581, 12.085], [0.684, 6.24, 7.57], [6.525, 9.847, 11.506], [0.181, 1.954, 5.348], [3.672, 9.9, 7.652], [0.022, 7.377, 9.792], [10.15, 7.222, 5.372], [4.45, 3.908, 9.287], [7.643, 7.976, 5.45], [10.35, 6.027, 8.945], [6.54, 6.491, 7.248], [8.519, 3.264, 5.08], [4.252, 9.742, 10.32], [1.643, 9.884, 17.486], [5.299, 6.483, 8.26], [2.772, 0.63, 7.05], [9.365, 2.271, 14.567], [7.993, 9.29, 10.976], [7.267, 3.893, 7.302], [9.726, 9.904, 8.521], [6.949, 9.852, 16.757], [4.418, 3.445, 7.751], [9.18, 8.419, 5.876], [9.658, 9.838, 5.2], [4.358, 3.107, 6.181], [4.987, 6.878, 5.169], [2.139, 1.494, 8.279], [4.117, 4.257, 14.139], [1.559, 10.446, 6.208], [4.255, 9.956, 12.906], [0.732, 6.16, 5.94], [6.57, 6.749, 5.659], [5.189, 7.989, 8.817], [3.713, 6.039, 5.832], [9.44, 8.628, 7.495], [3.912, 6.239, 7.436], [5.4, 3.059, 10.305], [3.887, 8.947, 8.95], [2.231, 8.484, 13.956], [8.556, 4.02, 8.257], [9.779, 0.637, 7.444], [5.007, 7.624, 11.88], [3.64, 3.264, 12.886], [2.232, 6.563, 5.439], [0.607, 2.303, 10.122], [5.224, 5.368, 9.431], [1.426, 8.75, 11.516], [8.678, 3.321, 9.736], [1.198, 8.471, 9.99], [7.074, 5.351, 5.009], [8.817, 5.601, 8.58], [10.066, 3.5, 12.164], [9.993, 3.36, 5.771], [0.32, 4.853, 9.954], [2.97, 1.487, 10.896], [3.708, 4.437, 5.484], [0.64, 9.809, 9.251], [3.584, 1.677, 6.092], [5.654, 4.781, 14.038], [7.146, 3.866, 5.677], [2.888, 3.736, 9.68], [2.567, 8.062, 9.22], [8.475, 9.966, 9.57], [2.319, 0.483, 16.43], [5.812, 2.971, 5.447], [0.362, 10.131, 20.107], [0.381, 6.354, 23.731], [7.385, 6.354, 23.724], [3.884, -0.265, 22.253], [5.634, 2.399, 23.354], [7.384, -0.263, 22.255], [5.634, 3.87, 21.961], [9.136, 6.398, 21.768], [9.133, 2.399, 23.36], [3.211, 5.578, 14.0], [1.376, 7.845, 17.598], [6.998, 3.303, 16.181], [1.624, 6.614, 14.628], [5.635, 6.398, 21.768], [9.134, 3.87, 21.97], [0.26, 9.198, 13.092], [6.37, 8.613, 15.857], [4.026, 5.346, 20.073], [8.976, 9.432, 19.3], [7.384, 4.985, 22.251], [7.38, 3.547, 23.781], [0.266, 5.198, 20.216], [0.384, 4.987, 22.256], [6.712, 4.099, 17.954], [-0.067, 7.309, 13.65], [3.969, 0.198, 20.073], [10.229, 4.878, 16.576], [2.07, 0.545, 19.478], [3.164, 1.272, 17.568], [7.415, 2.471, 19.022], [2.13, 1.15, 21.771], [2.133, 9.123, 21.97], [9.521, 0.887, 16.02], [10.066, 7.69, 18.801], [2.262, 7.728, 19.32], [0.382, -0.263, 22.257], [5.636, 1.147, 21.771], [5.897, 6.798, 19.698], [2.13, 6.401, 21.773], [9.985, 2.857, 17.094], [3.884, 4.986, 22.252], [1.164, 1.36, 15.748], [3.886, 6.352, 23.727], [5.944, -0.03, 17.85], [9.133, 9.121, 21.965], [3.885, 3.544, 23.779], [6.728, 6.224, 17.804], [5.635, 9.119, 21.964], [5.828, 1.052, 19.474], [7.401, -0.082, 20.141], [7.17, 5.18, 20.081], [0.383, 1.104, 23.732], [0.183, 6.962, 16.187], [9.019, 6.199, 19.666], [2.134, 2.399, 23.357], [8.267, 9.067, 17.409], [7.382, 8.796, 23.781], [0.381, 8.797, 23.782], [1.45, 5.474, 17.857], [9.964, 9.689, 14.987], [2.15, 5.874, 19.725], [2.132, 7.649, 23.358], [3.884, 8.794, 23.781], [0.384, 3.547, 23.784], [7.642, 7.785, 19.898], [7.384, 1.104, 23.73], [4.758, 7.769, 18.334], [3.883, 1.102, 23.726], [2.134, 3.872, 21.968], [9.133, 1.15, 21.774], [5.634, 7.648, 23.354], [9.133, 7.648, 23.354], [7.581, 0.512, 15.843], [6.453, 2.261, 13.238], [0.867, 2.675, 13.742], [9.446, 0.666, 18.176], [4.816, 1.902, 11.879], [6.672, 6.462, 11.965], [0.913, 4.57, 14.969], [4.794, 4.915, 17.256], [8.66, 5.459, 15.553], [5.076, 6.989, 16.529], [1.344, 2.308, 19.228], [1.673, 0.388, 13.305], [7.717, 7.677, 10.735], [3.367, 3.441, 17.455], [7.364, 7.241, 13.566], [7.576, 3.607, 14.281], [9.628, 2.53, 19.089], [3.347, 10.39, 15.329], [8.907, 4.736, 18.27], [5.031, 2.828, 18.565], [3.696, 3.264, 15.406], [8.711, 7.66, 15.242], [2.79, 7.281, 16.268]]}, "notes_on_the_results": {"known_limit": "Where our DFT code holds a lanthanide's 4f shell in the core, it uses pslibrary's PAW files with an added f projector. That projector was set by agreement with VASP, so a repeat in VASP isn't wholly independent. "}, "run_times": ["melt and quench of 2 cells with the learned potential PET-MAD, 64 runs (167 atoms): 2,096 to 4,806 s each on 4 vCPUs (AMD EPYC, Intel Xeon).", "r²SCAN relaxation in our DFT code, 128 runs (167 atoms): 538 to 2,374 s each on 16 vCPUs (AMD EPYC, Intel Xeon).", "HSE06 single point in our DFT code, 4 runs (167 atoms): 766 to 1,958 s each on 16 vCPUs (AMD EPYC, Intel Xeon)."]}